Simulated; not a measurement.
{"formula": "Sc3Ti3In2", "space_group": "Pm", "property": "Bader charges", "method": {"name": "r²SCAN, with Bader's analysis of the density", "program": "our DFT code", "known_error": "In our tests on over 100 crystals, our DFT code's and VASP's mean charges of an element differed by 0.01 e in the median, and by about 0.3 e at most, in perchlorates, where our DFT code's match a calculation with all the electrons."}, "notes": ["Sites are numbered by element in the order of the structure's list, and are given only where an element's atoms differ by 0.05 e or more.", "A Bader charge is not an oxidation state: in a salt it's usually smaller, and in an alloy it also counts how the atoms share the space.", "Our own script averages the atoms' charges, and gives any maximum of the density on a bond between two like atoms of a non-metal or metalloid to those atoms.", "Electrons between the atoms, as in an electride, count as an atom's unless the density has a maximum there.", "The remaining notes are on the crystal's structure and ground state.", "r²SCAN can give a metal moments that are too large, or that the real one lacks, and can choose the wrong order."], "values": {"mean_charges_e": {"Sc": 1.24, "Ti": 0.12, "In": -2.04}, "charges_of_unlike_sites_e": {"Sc1": 1.26, "Sc2": 1.19, "Sc3": 1.26, "Ti1": 0.09, "Ti2": 0.26, "Ti3": 0.02}, "mean_basin_volumes_Å3": {"Sc": 13.4, "Ti": 19.7, "In": 34.0}}, "structure": {"cell": {"a": 6.08, "b": 4.982, "c": 6.153, "beta": 116.05}, "sites": [["Sc", "1a", 0, 0, 0], ["Sc", "1a", 0.4927, 0, 0.495], ["Sc", "1b", 0.6805, 0.5, 0.2821], ["Ti", "1a", 0.0001, 0, 0.5107], ["Ti", "1b", 0.1823, 0.5, 0.7863], ["Ti", "1b", 0.6997, 0.5, 0.7835], ["In", "1a", 0.4981, 0, 0.9786], ["In", "1b", 0.1802, 0.5, 0.3061]], "relaxed_in": "r²SCAN", "starting_structure": "a calculated one from the Open Quantum Materials Database"}, "ground_state": {"method": "r²SCAN", "program": "our DFT code", "energy_above_hull_meV_per_atom": 34, "magnetic_order": "ferromagnetic"}, "run_times": {"this_property": ["Our DFT code, r²SCAN single point with Bader charges (8 atoms, 576 k-points, spin-polarised): 86 s on 16 vCPUs (Intel Xeon)."]}}